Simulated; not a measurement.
{"formula": "Co3RuIr12", "space_group": "P4/mmm", "property": "electric field gradients and quadrupole couplings", "method": {"name": "r²SCAN", "program": "dft", "known_error": "In our tests on 74 crystals, none a known magnet or with a U, 83 quadrupole couplings lay typically 10% from the measured ones, but small ones can be far off, and in four salts with nearly degenerate d orbitals Fe's Mössbauer splittings were mostly 1.6 to 3 times too large."}, "notes": ["Spin–orbit coupling is left out, which can move the gradients at and beside Ir. In our tests it moved some heavy elements' by next to nothing, and Bi's in Bi₂Se₃ by over half.", "The gradients are those of the magnetic state, whose order, uneven filling of the orbitals or slight distortion can give a site a gradient or an asymmetry that the structure's symmetry forbids. An NQR line leaves out the hyperfine field of that order, which would split it.", "The remaining notes are on the crystal's structure and ground state.", "r²SCAN puts the magnetic metals Cr, Fe and Co too low in energy beside many of their compounds, so one that has been made can seem unstable, most of all where that element is among its competing phases.", "r²SCAN can give a metal moments that are too large, or that the real one lacks, and can choose the wrong order."], "caution": "Some of these results are doubtful; see the notes after them.", "values": {"sites": null}, "structure": {"cell": {"a": 3.794, "c": 15.19}, "sites": [["Co", "1a", 0, 0, 0], ["Co", "2g", 0, 0, 0.2457], ["Ru", "1b", 0, 0, 0.5], ["Ir", "1c", 0.5, 0.5, 0], ["Ir", "1d", 0.5, 0.5, 0.5], ["Ir", "2h", 0.5, 0.5, 0.2494], ["Ir", "4i", 0, 0.5, 0.1245], ["Ir", "4i", 0, 0.5, 0.3744]], "relaxed_in": "r²SCAN", "starting_structure": "a calculated one from the Alexandria database"}, "ground_state": {"method": "r²SCAN", "program": "dft", "energy_above_hull_meV_per_atom": 30, "magnetic_order": "antiferromagnetic"}, "notes_on_the_results": {"notes": ["The gradients are for atoms at rest. Vzz is the tensor's principal value of largest size, in 10²¹ V/m², and η its asymmetry. C_Q is the size of eQVzz/h, for ¹⁹¹Ir, which has spin 3/2 and Q = +816 mb (Stone, IAEA, INDC(NDS)-0833, 2021). A site's number counts its element's sites in the structure's order. None is given as a value, since a gradient at Ir didn't settle.", "At Ir1, Vzz = −9.19 along c and η = 0.12, so ¹⁹¹Ir has C_Q = 181 MHz and its NQR line at 90.9 MHz.", "The gradient at Ir2 didn't settle, since its Vzz of about −1.24 changes by 0.62 on a coarser mesh of k-points.", "At Ir3, Vzz = −9.43 along c and η = 0.10, so ¹⁹¹Ir has C_Q = 186 MHz and its NQR line at 93.2 MHz.", "At Ir4, Vzz = −10.9 to −8.2 at right angles to c and η = 0.02 to 0.08, so ¹⁹¹Ir has C_Q = 161 to 214 MHz and its NQR line at 81 to 107 MHz.", "At Ir5, Vzz = −6.05 to −5.51 at right angles to c and η = 0.06 to 0.14, so ¹⁹¹Ir has C_Q = 109 to 119 MHz and its NQR line at 54.5 to 59.7 MHz. A coarser mesh of k-points changes it by 6%.", "By Löwdin's projections, Ir1's d orbitals hold 7.93 electrons, and dxy + dx²−y² − (dxz + dyz)/2 − dz² is +0.07, with z along the axis of Vzz; Ir3's d orbitals hold 7.92 electrons, and dxy + dx²−y² − (dxz + dyz)/2 − dz² is +0.07, with z along the axis of Vzz; Ir4's d orbitals hold 7.92 electrons, and dxy + dx²−y² − (dxz + dyz)/2 − dz² is +0.05, with z along the axis of Vzz. These counts move charge from anions to cations, so they compare only between sites with like neighbours, and to about 0.03 electron. A positive imbalance makes Vzz more positive, but uneven p orbitals, which aren't counted, often outweigh it.", "Vzz at other sites: Co1 −0.59, Co2 +1.00, Ru −0.40. Vzz at Co1 and Ru is unsure, since it changes much with the k-points.", "At another element's site that isn't called unsure, a coarser mesh of k-points may change the gradient by up to a quarter, or by 0.04 × 10²¹ V/m² where it is small."]}, "run_times": {"this_property": ["r²SCAN single point with electric field gradients (32 atoms, 252 k-points, spin-polarised, 800 eV cutoff): 8.6 min on 32 vCPUs (Intel Xeon).", "r²SCAN single point with electric field gradients (32 atoms, 112 k-points, spin-polarised, 800 eV cutoff): 11 min on 16 vCPUs (Intel Xeon).", "r²SCAN single point (32 atoms, 800 k-points, spin-polarised): 5.0 min on 32 vCPUs (Intel Xeon).", "Together these used 10 vCPU-hours."]}}